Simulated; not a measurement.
{"formula": "RbIBr2", "space_group": "P6_3/mmc", "property": "band gap", "method": {"name": "HSE06, without phonons or spin–orbit coupling, but for the values that name the coupling", "program": "dft", "known_error": "In our tests on 150 semiconductors to which it gave 1 to 4 eV, HSE06 missed the measured gap by 0.3 eV on average, and was up to about 1 eV too narrow in ionic ones."}, "notes": ["The change that spin–orbit coupling makes to the gap is from HSE06 made self-consistent with it.", "In our tests on 16 gaps under 4 eV, HSE06 with the coupling was 0.2 eV narrower than measured on average, and it can be 1 eV narrower in an ionic crystal."], "caution": "The crystal's structure or ground state is in some doubt; see the notes after the results.", "structure": {"cell": {"a": 5.457, "c": 16.212}, "sites": [["Rb", "2a", 0, 0, 0], ["I", "2c", "1/3", "2/3", 0.25], ["Br", "4f", "1/3", "2/3", 0.0822]], "relaxed_in": "r²SCAN+rVV10", "starting_structure": "a calculated one from the Alexandria database"}, "values": {"band_gap_eV": 2.95, "gap_type": "direct", "valence_top_at": "Γ", "conduction_bottom_at": "Γ", "least_direct_gap_eV": 2.95, "band_gap_with_spin_orbit_eV": 2.69, "least_direct_gap_with_spin_orbit_eV": 2.69}, "ground_state": {"method": "r²SCAN+rVV10", "program": "dft", "energy_above_hull_meV_per_atom": 106, "band_gap_eV": 2.18, "band_gap_with_spin_orbit_eV": 1.93, "magnetic_order": "none"}, "notes_on_the_results": {"notes": ["The remaining notes are on the crystal's structure and ground state.", "The crystal lies 106 meV per atom above another structure of this formula, one from our own calculations in space group Pnma."]}, "run_times": {"this_property": ["HSE06 single point with band energies (8 atoms, 50 k-points, bands at 4 k-points): 26 s on 16 vCPUs (Intel Xeon).", "HSE06 single point (8 atoms, 9 k-points): 3 s on 16 vCPUs (AMD EPYC).", "HSE06+SOC single point (8 atoms, 9 k-points): 25 s on 16 vCPUs (Intel Xeon).", "Together these used 14 vCPU-minutes."]}}